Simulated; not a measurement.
{"material": "amorphous La₇₆Ti₂₄ oxide", "family": "amorphous high-κ oxides", "design": {"base": "La", "second": "Ti", "second_percent": 24, "third": null, "third_percent": 0, "fourth": null, "fourth_percent": 0, "nitrogen": 0}, "nominal_atomic_percent": {"La": 29.01, "O": 61.83, "Ti": 9.16}, "method": "One cell of this glass, which learned potentials quenched from the melt and DFT then relaxed. One cell's values scatter about the glass's. Springs kept the hot anions from pairing. So fast a quench leaves more disorder than a real glass has, and the composition may really crystallise or unmix. VASP then calculated the cells in r²SCAN+rVV10 at one k-point, without spin. A cell counts as relaxed if no force is over 0.15 eV/Å. A learned potential proposes how the ions follow a strain or a field, and directions in which it slides are pinned. That can leave one cell's modulus a fifth too high. The moduli are Voigt's averages, an upper bound. Neighbours are counted within 1.32 times the cation's usual distance to its three nearest anions, and their means are over the cations. The mean bond length averages each kind of bond's median. The formation energy is from the elements' crystals and molecules, whose runs had their own cutoff and k-meshes, with no correction. The electrons' responses are plain r²SCAN's. The spectrum is of independent electrons on a finer mesh, with the empty bands raised by HSE06's shift. Tauc's line is fitted where α is 30,000 to 200,000 per cm, and no gap is given where it ends well below the cells' lowest transitions. The index is at 633 nm, from ε∞ in a finite field, with that spectrum's dispersion.", "check_against_measurements": {"summary": "Against measurements on dense films and bulk glasses of oxides and oxynitrides, this method's mean error, and its root-mean-square error in a change, were: density 1% low and 5% (45 cases); Young's modulus 18% low and 21% (29 cases); index 1% high and 3% (34 cases); dielectric constant κ 3% low and 37% (76 cases); Tauc gap 13% low and 23% (31 cases, and 1 with no value). Over amorphous materials of all sorts, they were 1% high and 2% for 50 bond lengths, and 1% high and 13% for 53 coordination numbers. No formation energy or thermal conductivity was compared.", "properties": {"density": {"bar": "met", "least_change_taken_as_resolved": "12%"}, "Young's modulus": {"bar": "missed, with an error in a change of 21% (23% among films), against a bar of 11% and 64% for predicting no change", "least_change_taken_as_resolved": "26%"}, "refractive index": {"bar": "missed, with an error in a change of 4.1% among films, against a bar of 3.5% and 19% for predicting no change", "least_change_taken_as_resolved": "7%"}, "dielectric constant κ": {"bar": "missed, with an error in a change of 37% (45% among films), against a bar of 15% and 90% for predicting no change", "least_change_taken_as_resolved": "57%"}, "Tauc gap": {"bar": "missed, with an error in a change of 23%, against a bar of 9% and 39% for predicting no change", "least_change_taken_as_resolved": "26%"}, "mean bond length": {"bar": "missed, with an error in a change of 2.7% among films, against a bar of 2% and 22% for predicting no change", "least_change_taken_as_resolved": "4%"}, "mean coordination number": {"bar": "missed, with an error in a change of 13% (15% among films), against a bar of 10% and 69% for predicting no change", "least_change_taken_as_resolved": "17%"}}}, "known_limit": "In the comparison with measurements, five of nine films with much La or Zr had a calculated κ of 1.6 to 1.8 times the measured one, though two of LaLuO₃ had a third too little. So a rise in κ that comes from adding either may not be real.", "atoms_in_the_cell": {"La": 28, "O": 60, "Ti": 9}, "density_g_per_cm3": 5.954, "youngs_modulus_gpa": 102.402, "mean_coordination": 6.811, "mean_bond_length_angstrom": 2.396, "formation_energy_ev_per_atom": -3.663, "static_dielectric_constant": 24.127, "refractive_index": 2.133, "tauc_gap_ev": 4.594, "bulk_modulus_gpa": 102.486, "shear_modulus_gpa": 38.397, "electronic_dielectric_constant": 4.389, "hse06_gap_between_levels_at_gamma_ev": 4.376, "failures": [], "structure_from_the_learned_potential": {"cubic_cell_side_angstrom": 11.382, "positions_angstrom": {"La": [[8.107, 4.959, 6.638], [8.686, 1.281, 7.735], [4.344, 0.147, 2.77], [3.941, 3.574, 4.533], [4.77, 0.152, 6.447], [9.796, 7.597, 7.638], [8.554, 0.242, 0.758], [11.034, 10.651, 9.598], [9.636, 3.861, 1.439], [10.732, 4.123, 9.318], [5.902, 1.515, 9.907], [1.462, 4.918, 2.278], [7.124, 5.511, 10.351], [1.576, 9.552, 6.293], [10.484, 3.531, 4.794], [6.764, 5.845, 3.201], [1.137, 1.643, 0.387], [10.697, 7.306, 4.008], [9.971, 10.999, 4.965], [7.177, 9.57, 8.814], [4.864, 7.06, 7.444], [1.533, 5.727, 6.568], [5.213, 8.618, 0.31], [1.145, 1.724, 7.252], [3.289, 4.18, 9.551], [6.878, 8.867, 5.242], [1.092, 9.505, 1.762], [3.728, 7.809, 3.748]], "O": [[8.639, 11.345, 9.749], [0.214, 9.689, 4.065], [2.938, 4.811, 0.38], [5.515, 9.313, 7.131], [7.131, 3.081, 8.186], [8.18, 4.169, 4.197], [9.567, 8.503, 9.883], [5.365, 3.611, 11.296], [5.466, 5.023, 8.693], [2.871, 1.405, 5.027], [3.269, 1.569, 10.329], [8.372, 7.55, 3.708], [1.868, 0.256, 2.516], [8.608, 9.863, 6.637], [1.097, 8.907, 8.585], [0.216, 3.765, 0.117], [4.535, 10.05, 4.546], [10.641, 5.244, 2.943], [3.894, 4.72, 6.698], [2.753, 11.238, 7.915], [3.83, 5.467, 2.925], [5.726, 1.352, 4.371], [10.193, 3.013, 7.209], [8.491, 1.622, 5.279], [11.133, 11.128, 7.178], [5.584, 6.883, 4.992], [4.437, 2.323, 7.986], [10.227, 5.647, 5.93], [6.222, 8.264, 2.526], [1.473, 7.29, 2.929], [10.826, 11.313, 0.615], [0.665, 7.74, 11.263], [3.514, 9.386, 1.853], [6.523, 0.365, 7.959], [0.167, 1.553, 9.484], [5.931, 1.065, 1.005], [0.208, 1.395, 5.02], [7.554, 7.224, 6.938], [0.091, 2.53, 2.642], [4.845, 10.559, 10.076], [5.373, 6.258, 0.797], [5.583, 3.601, 2.626], [6.164, 3.591, 5.665], [7.508, 4.662, 1.253], [0.159, 7.86, 6.171], [8.866, 5.473, 8.716], [1.468, 3.916, 8.207], [2.954, 6.631, 9.093], [7.954, 2.445, 11.229], [7.972, 2.103, 2.519], [6.162, 7.649, 9.729], [9.578, 5.884, 11.308], [7.448, 9.475, 0.531], [0.213, 6.328, 8.774], [1.869, 10.621, 10.829], [8.262, 10.313, 3.143], [1.487, 4.221, 4.764], [2.745, 2.736, 2.612], [9.835, 8.342, 1.564], [2.919, 7.617, 6.039]], "Ti": [[4.505, 4.776, 1.269], [3.163, 11.229, 9.744], [1.52, 1.658, 3.626], [1.393, 7.443, 9.536], [7.242, 2.434, 4.269], [6.641, 2.806, 1.245], [5.456, 3.652, 7.397], [7.999, 8.82, 2.225], [10.169, 7.547, 11.319]]}}, "structure_relaxed_by_dft": {"cubic_cell_side_angstrom": 11.377, "positions_angstrom": {"La": [[8.081, 4.984, 6.641], [8.679, 1.272, 7.715], [4.337, 0.161, 2.769], [3.936, 3.578, 4.529], [4.762, 0.153, 6.438], [9.803, 7.604, 7.644], [8.551, 0.233, 0.77], [11.027, 10.655, 9.586], [9.632, 3.872, 1.435], [10.725, 4.101, 9.301], [5.907, 1.524, 9.912], [1.468, 4.947, 2.263], [7.114, 5.507, 10.352], [1.596, 9.546, 6.276], [10.471, 3.534, 4.794], [6.745, 5.829, 3.214], [1.159, 1.651, 0.383], [10.689, 7.307, 4.004], [9.979, 10.996, 4.954], [7.155, 9.559, 8.806], [4.852, 7.056, 7.446], [1.521, 5.736, 6.569], [5.213, 8.612, 0.324], [1.155, 1.727, 7.224], [3.285, 4.175, 9.543], [6.875, 8.867, 5.244], [1.093, 9.519, 1.756], [3.738, 7.81, 3.739]], "O": [[8.629, 11.344, 9.748], [0.234, 9.696, 4.052], [2.943, 4.794, 0.376], [5.484, 9.312, 7.125], [7.129, 3.084, 8.16], [8.169, 4.155, 4.2], [9.572, 8.503, 9.896], [5.369, 3.609, 11.278], [5.478, 5.021, 8.678], [2.878, 1.417, 5.014], [3.268, 1.568, 10.33], [8.358, 7.54, 3.725], [1.874, 0.277, 2.499], [8.602, 9.871, 6.623], [1.101, 8.885, 8.587], [0.221, 3.767, 0.098], [4.492, 10.05, 4.547], [10.635, 5.257, 2.935], [3.892, 4.711, 6.7], [2.746, 11.236, 7.905], [3.843, 5.465, 2.928], [5.743, 1.309, 4.374], [10.2, 3.0, 7.196], [8.508, 1.621, 5.261], [11.134, 11.124, 7.167], [5.6, 6.86, 5.018], [4.425, 2.327, 8.007], [10.218, 5.652, 5.935], [6.206, 8.258, 2.544], [1.481, 7.286, 2.939], [10.832, 11.301, 0.608], [0.66, 7.717, 11.279], [3.51, 9.388, 1.845], [6.521, 0.366, 7.93], [0.184, 1.548, 9.473], [5.939, 1.057, 1.0], [0.208, 1.397, 5.005], [7.542, 7.258, 6.981], [0.084, 2.534, 2.634], [4.841, 10.561, 10.063], [5.369, 6.252, 0.797], [5.584, 3.574, 2.63], [6.143, 3.567, 5.644], [7.496, 4.654, 1.263], [0.151, 7.872, 6.167], [8.863, 5.467, 8.705], [1.467, 3.905, 8.192], [2.956, 6.627, 9.104], [7.959, 2.458, 11.216], [7.973, 2.094, 2.514], [6.155, 7.642, 9.75], [9.55, 5.882, 11.303], [7.446, 9.473, 0.555], [0.221, 6.316, 8.776], [1.873, 10.6, 10.818], [8.262, 10.309, 3.163], [1.48, 4.211, 4.78], [2.743, 2.747, 2.597], [9.824, 8.342, 1.575], [2.916, 7.616, 6.031]], "Ti": [[4.509, 4.762, 1.261], [3.159, 11.226, 9.737], [1.513, 1.674, 3.613], [1.394, 7.428, 9.549], [7.241, 2.418, 4.262], [6.65, 2.802, 1.246], [5.445, 3.65, 7.387], [7.991, 8.813, 2.241], [10.161, 7.54, 11.329]]}}, "run_times": ["melt and quench on the learned potential PET-MAD-S 1.6 (with VASP's single points, to correct its pressure), 6 runs (97 to 102 atoms): 7,246 to 12,924 s each on 4 vCPUs (AMD EPYC).", "r²SCAN+rVV10 relaxation in VASP, 6 runs (97 to 102 atoms): 504 to 4,913 s each on 16 vCPUs (AMD EPYC).", "r²SCAN response to a field in VASP, 4 runs (97 to 102 atoms): 2,452 to 7,219 s each on 16 vCPUs (AMD EPYC).", "r²SCAN+rVV10 force constants in VASP, 4 runs (97 to 102 atoms): 819 to 2,397 s each on 16 vCPUs (AMD EPYC, Intel Xeon).", "r²SCAN+rVV10 elastic constants in VASP, 6 runs (97 to 102 atoms): 1,994 to 6,605 s each on 16 vCPUs (AMD EPYC, Intel Xeon).", "HSE06 levels in VASP, 4 runs (97 to 102 atoms): 368 to 480 s each on 16 vCPUs (AMD EPYC, Intel Xeon).", "r²SCAN optical spectrum in VASP, 4 runs (97 to 102 atoms): 1,121 to 1,966 s each on 16 vCPUs (AMD EPYC)."]}